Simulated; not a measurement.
{"formula": "Zr5VAu2", "space_group": "P-4m2", "property": "plasma frequency and Fermi velocity", "method": {"name": "r²SCAN", "program": "The DFT code and BoltzTraP2 26.3.1", "known_error": "In our tests on 28 metals, its plasma frequencies missed the measured ones by 13% in the median and were mostly too high, most of all in the magnets Fe and FeSn, at 1.7 and 2.6 times the measured."}, "notes": ["BoltzTraP2 interpolated the bands from 765 irreducible k-points. The sums over the Fermi surface are at 300 K, without spin–orbit coupling, averaged over magnetic domains. The plasma frequency is Drude's, unscreened. All electrons are taken to have one mean free path λ, which isn't calculated. Correlations that make electrons heavier are left out.", "These are the figures of the magnetic order that is given, and can change much with that order.", "The remaining notes are on the crystal's structure and ground state.", "r²SCAN can give a metal moments that are too large, or that the real one lacks, and can choose the wrong order."], "structure": {"cell": {"a": 5.414, "c": 5.457}, "sites": [["Zr", "1a", 0, 0, 0], ["Zr", "4k", 0.2468, 0.5, 0.2609], ["V", "1d", 0, 0, 0.5], ["Au", "2g", 0, 0.5, 0.7598]], "relaxed_in": "r²SCAN", "starting_structure": "a calculated one from the Open Quantum Materials Database"}, "values": {"plasma_frequency_eV": 2.13, "rms_fermi_velocity_1e5_m_per_s": 2.49, "resistivity_times_mean_free_path_1e-16_ohm_m2": 29.9, "lowest_plasma_frequency_eV": 1.74, "highest_plasma_frequency_eV": 2.31, "resistivity_times_mean_free_path_along_best_axis_1e-16_ohm_m2": 26.5, "resistivity_times_mean_free_path_along_worst_axis_1e-16_ohm_m2": 40.4}, "ground_state": {"method": "r²SCAN", "program": "dft", "energy_above_hull_meV_per_atom": 31, "magnetic_order": "antiferromagnetic"}, "notes_on_the_results": {"notes": ["The plasma frequency is 2.31 eV in the ab plane and 1.74 along c, with a root mean square of 2.13. On their own k-mesh, these sums have 0.56 states per eV and atom at the Fermi level.", "The resistivity times λ is 26.5 × 10⁻¹⁶ Ω m² in the ab plane and 40.4 along c, with a harmonic mean of 29.9."]}, "run_times": {"this_property": ["r²SCAN single point with band energies, 8 runs (16 atoms, 300 k-points, spin-polarised): from 59 s (bands at 124 k-points) to 3.3 min (bands at 320 k-points) on 16 vCPUs (AMD EPYC), summing to 18 min.", "BoltzTraP2, band interpolation and Boltzmann transport, 4 runs (16 atoms, 22 bands): from 4 s (47 irreducible k-points) to 9 s (765 irreducible k-points) on 4 vCPUs, summing to 21 s.", "Together these used 4.8 vCPU-hours."]}}